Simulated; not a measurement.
{"formula": "Li2SeO4", "space_group": "R-3", "property": "infrared spectrum", "method": {"name": "r²SCAN, from the harmonic vibrations at Γ and the Born charges", "program": "dft", "known_error": "In our tests of r²SCAN on 200 measured infrared and Raman lines of 41 crystals, half of the frequencies were within 1.6% and nine in ten within 7%, soft ones worst, but no intensity was compared with a measurement."}, "notes": ["By symmetry, the optical modes are 21Ag + 21Eg, seen in Raman spectra alone; and 20Au + 20Eu, seen in infrared spectra alone.", "Only a few kinds of bond are examined in naming a mode's motion, so it may also stretch others.", "The lines are at their harmonic, transverse frequencies. Stability away from Γ wasn't calculated. Intensities are areas, averaged over directions and for a mole of the formula as it's written. A relative one has the largest as 100, and is null where symmetry forbids the line. Brackets give the direction of the field that is absorbed. Only the main shares of the kinetic energy are given.", "The remaining notes are on the crystal's structure and ground state.", "The gap in r²SCAN is typically 20 to 30% too narrow, by our tests."], "values": {"infrared_active_lines": 40, "strongest_line_cm-1": 874, "its_intensity_km_per_mol": 476, "total_intensity_km_per_mol": 2951, "highest_polar_longitudinal_frequency_cm-1": 945, "lines": [{"frequency_cm-1": 70, "symmetry": "Eg", "relative_intensity": null, "raman_active": true, "kinetic_energy": "O 51%, Se 45%", "motion": "shifts SeO₄ groups"}, {"frequency_cm-1": 71, "symmetry": "Ag", "relative_intensity": null, "raman_active": true, "kinetic_energy": "O 47%, Se 47%", "motion": "shifts SeO₄ groups"}, {"frequency_cm-1": 79, "symmetry": "Au (∥ c)", "relative_intensity": 0, "raman_active": false, "kinetic_energy": "Se 49%, O 43%", "motion": "shifts SeO₄ groups"}, {"frequency_cm-1": 93, "symmetry": "Eu (⊥ c)", "relative_intensity": 0, "raman_active": false, "kinetic_energy": "Se 52%, O 44%", "motion": "shifts SeO₄ groups"}, {"frequency_cm-1": 94, "symmetry": "Eg", "relative_intensity": null, "raman_active": true, "kinetic_energy": "Se 51%, O 40%", "motion": "shifts SeO₄ groups"}, {"frequency_cm-1": 106, "symmetry": "Ag", "relative_intensity": null, "raman_active": true, "kinetic_energy": "O 78%, Se 19%", "motion": "turns SeO₄ groups"}, {"frequency_cm-1": 112, "symmetry": "Au (∥ c)", "relative_intensity": 0, "raman_active": false, "kinetic_energy": "O 88%", "motion": "turns SeO₄ groups"}, {"frequency_cm-1": 116, "symmetry": "Eg", "relative_intensity": null, "raman_active": true, "kinetic_energy": "O 56%, Se 40%", "motion": "shifts SeO₄ groups"}, {"frequency_cm-1": 118, "symmetry": "Ag", "relative_intensity": null, "raman_active": true, "kinetic_energy": "Se 56%, O 39%", "motion": "shifts SeO₄ groups"}, {"frequency_cm-1": 118, "symmetry": "Au (∥ c)", "relative_intensity": 0, "raman_active": false, "kinetic_energy": "Se 57%, O 40%", "motion": "shifts SeO₄ groups"}, {"frequency_cm-1": 128, "symmetry": "Eu (⊥ c)", "relative_intensity": 0, "raman_active": false, "kinetic_energy": "Se 51%, O 46%", "motion": "shifts SeO₄ groups"}, {"frequency_cm-1": 131, "symmetry": "Ag", "relative_intensity": null, "raman_active": true, "kinetic_energy": "O 60%, Se 33%"}, {"frequency_cm-1": 131, "symmetry": "Au (∥ c)", "relative_intensity": 2, "raman_active": false, "kinetic_energy": "O 97%", "motion": "turns SeO₄ groups"}, {"frequency_cm-1": 140, "symmetry": "Eg", "relative_intensity": null, "raman_active": true, "kinetic_energy": "O 82%", "motion": "turns SeO₄ groups"}, {"frequency_cm-1": 144, "symmetry": "Eu (⊥ c)", "relative_intensity": 1, "raman_active": false, "kinetic_energy": "O 86%", "motion": "turns SeO₄ groups"}, {"frequency_cm-1": 164, "symmetry": "Eu (⊥ c)", "relative_intensity": 3, "raman_active": false, "kinetic_energy": "O 82%", "motion": "turns SeO₄ groups"}, {"frequency_cm-1": 165, "symmetry": "Ag", "relative_intensity": null, "raman_active": true, "kinetic_energy": "O 76%, Se 18%", "motion": "turns SeO₄ groups"}, {"frequency_cm-1": 166, "symmetry": "Eg", "relative_intensity": null, "raman_active": true, "kinetic_energy": "O 68%, Se 22%", "motion": "turns SeO₄ groups"}, {"frequency_cm-1": 180, "symmetry": "Eu (⊥ c)", "relative_intensity": 0, "raman_active": false, "kinetic_energy": "O 86%", "motion": "turns SeO₄ groups"}, {"frequency_cm-1": 199, "symmetry": "Ag", "relative_intensity": null, "raman_active": true, "kinetic_energy": "O 80%, Li 19%", "motion": "turns SeO₄ groups"}, {"frequency_cm-1": 213, "symmetry": "Eg", "relative_intensity": null, "raman_active": true, "kinetic_energy": "O 76%", "motion": "turns SeO₄ groups"}, {"frequency_cm-1": 230, "symmetry": "Au (∥ c)", "relative_intensity": 2, "raman_active": false, "kinetic_energy": "O 87%", "motion": "turns SeO₄ groups"}, {"frequency_cm-1": 296, "symmetry": "Ag", "relative_intensity": null, "raman_active": true, "kinetic_energy": "Li 53%, O 45%"}, {"frequency_cm-1": 303, "symmetry": "Au (∥ c)", "relative_intensity": 6, "raman_active": false, "kinetic_energy": "O 61%, Li 33%", "motion": "bends SeO₄ groups"}, {"frequency_cm-1": 314, "symmetry": "Eu (⊥ c)", "relative_intensity": 10, "raman_active": false, "kinetic_energy": "O 65%, Li 34%", "motion": "bends SeO₄ groups"}, {"frequency_cm-1": 314, "symmetry": "Eg", "relative_intensity": null, "raman_active": true, "kinetic_energy": "O 70%, Li 29%", "motion": "bends SeO₄ groups"}, {"frequency_cm-1": 317, "symmetry": "Ag", "relative_intensity": null, "raman_active": true, "kinetic_energy": "O 80%", "motion": "bends SeO₄ groups"}, {"frequency_cm-1": 323, "symmetry": "Ag", "relative_intensity": null, "raman_active": true, "kinetic_energy": "Li 56%, O 36%"}, {"frequency_cm-1": 325, "symmetry": "Eu (⊥ c)", "relative_intensity": 18, "raman_active": false, "kinetic_energy": "O 62%, Li 35%", "motion": "bends SeO₄ groups"}, {"frequency_cm-1": 335, "symmetry": "Eg", "relative_intensity": null, "raman_active": true, "kinetic_energy": "O 56%, Li 40%"}, {"frequency_cm-1": 337, "symmetry": "Au (∥ c)", "relative_intensity": 3, "raman_active": false, "kinetic_energy": "Li 50%, O 49%"}, {"frequency_cm-1": 344, "symmetry": "Ag", "relative_intensity": null, "raman_active": true, "kinetic_energy": "O 54%, Li 40%", "motion": "bends SeO₄ groups"}, {"frequency_cm-1": 345, "symmetry": "Eu (⊥ c)", "relative_intensity": 8, "raman_active": false, "kinetic_energy": "Li 46%, O 39%"}, {"frequency_cm-1": 352, "symmetry": "Eg", "relative_intensity": null, "raman_active": true, "kinetic_energy": "O 63%, Li 30%", "motion": "bends SeO₄ groups"}, {"frequency_cm-1": 360, "symmetry": "Au (∥ c)", "relative_intensity": 4, "raman_active": false, "kinetic_energy": "O 53%, Li 39%"}, {"frequency_cm-1": 365, "symmetry": "Eg", "relative_intensity": null, "raman_active": true, "kinetic_energy": "Li 56%, O 39%"}, {"frequency_cm-1": 367, "symmetry": "Eu (⊥ c)", "relative_intensity": 1, "raman_active": false, "kinetic_energy": "Li 51%, O 40%"}, {"frequency_cm-1": 369, "symmetry": "Au (∥ c)", "relative_intensity": 5, "raman_active": false, "kinetic_energy": "O 66%, Li 23%", "motion": "bends SeO₄ groups"}, {"frequency_cm-1": 377, "symmetry": "Eg", "relative_intensity": null, "raman_active": true, "kinetic_energy": "Li 53%, O 40%"}, {"frequency_cm-1": 390, "symmetry": "Eu (⊥ c)", "relative_intensity": 54, "raman_active": false, "kinetic_energy": "O 46%, Li 43%"}, {"frequency_cm-1": 390, "symmetry": "Ag", "relative_intensity": null, "raman_active": true, "kinetic_energy": "Li 63%, O 26%"}, {"frequency_cm-1": 395, "symmetry": "Au (∥ c)", "relative_intensity": 9, "raman_active": false, "kinetic_energy": "O 48%, Li 36%, Se 16%", "motion": "bends SeO₄ groups"}, {"frequency_cm-1": 410, "symmetry": "Au (∥ c)", "relative_intensity": 5, "raman_active": false, "kinetic_energy": "Li 84%"}, {"frequency_cm-1": 421, "symmetry": "Eg", "relative_intensity": null, "raman_active": true, "kinetic_energy": "Li 68%, O 21%"}, {"frequency_cm-1": 426, "symmetry": "Ag", "relative_intensity": null, "raman_active": true, "kinetic_energy": "Li 61%, O 37%"}, {"frequency_cm-1": 431, "symmetry": "Eu (⊥ c)", "relative_intensity": 9, "raman_active": false, "kinetic_energy": "Li 61%, O 34%"}, {"frequency_cm-1": 432, "symmetry": "Au (∥ c)", "relative_intensity": 33, "raman_active": false, "kinetic_energy": "Li 77%, O 15%"}, {"frequency_cm-1": 440, "symmetry": "Ag", "relative_intensity": null, "raman_active": true, "kinetic_energy": "Li 78%, O 21%"}, {"frequency_cm-1": 442, "symmetry": "Eu (⊥ c)", "relative_intensity": 10, "raman_active": false, "kinetic_energy": "Li 69%, O 24%"}, {"frequency_cm-1": 455, "symmetry": "Eu (⊥ c)", "relative_intensity": 57, "raman_active": false, "kinetic_energy": "Li 68%, O 30%"}, {"frequency_cm-1": 456, "symmetry": "Eg", "relative_intensity": null, "raman_active": true, "kinetic_energy": "Li 62%, O 35%"}, {"frequency_cm-1": 466, "symmetry": "Ag", "relative_intensity": null, "raman_active": true, "kinetic_energy": "Li 59%, O 40%"}, {"frequency_cm-1": 466, "symmetry": "Au (∥ c)", "relative_intensity": 0, "raman_active": false, "kinetic_energy": "Li 51%, O 45%"}, {"frequency_cm-1": 472, "symmetry": "Eg", "relative_intensity": null, "raman_active": true, "kinetic_energy": "Li 48%, O 46%"}, {"frequency_cm-1": 488, "symmetry": "Eu (⊥ c)", "relative_intensity": 29, "raman_active": false, "kinetic_energy": "Li 53%, O 45%"}, {"frequency_cm-1": 492, "symmetry": "Eg", "relative_intensity": null, "raman_active": true, "kinetic_energy": "Li 50%, O 45%"}, {"frequency_cm-1": 497, "symmetry": "Au (∥ c)", "relative_intensity": 44, "raman_active": false, "kinetic_energy": "Li 53%, O 42%"}, {"frequency_cm-1": 501, "symmetry": "Ag", "relative_intensity": null, "raman_active": true, "kinetic_energy": "Li 54%, O 36%"}, {"frequency_cm-1": 501, "symmetry": "Eu (⊥ c)", "relative_intensity": 16, "raman_active": false, "kinetic_energy": "Li 49%, O 43%"}, {"frequency_cm-1": 510, "symmetry": "Au (∥ c)", "relative_intensity": 9, "raman_active": false, "kinetic_energy": "Li 65%, O 30%"}, {"frequency_cm-1": 513, "symmetry": "Ag", "relative_intensity": null, "raman_active": true, "kinetic_energy": "O 53%, Li 39%", "motion": "bends SeO₄ groups"}, {"frequency_cm-1": 514, "symmetry": "Eg", "relative_intensity": null, "raman_active": true, "kinetic_energy": "Li 67%, O 28%"}, {"frequency_cm-1": 519, "symmetry": "Au (∥ c)", "relative_intensity": 0, "raman_active": false, "kinetic_energy": "O 49%, Li 47%"}, {"frequency_cm-1": 531, "symmetry": "Eu (⊥ c)", "relative_intensity": 3, "raman_active": false, "kinetic_energy": "O 52%, Li 40%", "motion": "bends SeO₄ groups"}, {"frequency_cm-1": 539, "symmetry": "Ag", "relative_intensity": null, "raman_active": true, "kinetic_energy": "O 55%, Li 39%", "motion": "bends SeO₄ groups"}, {"frequency_cm-1": 542, "symmetry": "Eg", "relative_intensity": null, "raman_active": true, "kinetic_energy": "O 51%, Li 42%"}, {"frequency_cm-1": 857, "symmetry": "Ag", "relative_intensity": null, "raman_active": true, "kinetic_energy": "O 96%", "motion": "stretches Se–O"}, {"frequency_cm-1": 860, "symmetry": "Au (∥ c)", "relative_intensity": 27, "raman_active": false, "kinetic_energy": "O 83%, Se 16%", "motion": "stretches Se–O antisymmetrically"}, {"frequency_cm-1": 862, "symmetry": "Eu (⊥ c)", "relative_intensity": 66, "raman_active": false, "kinetic_energy": "O 91%", "motion": "stretches Se–O"}, {"frequency_cm-1": 867, "symmetry": "Eg", "relative_intensity": null, "raman_active": true, "kinetic_energy": "O 91%", "motion": "stretches Se–O"}, {"frequency_cm-1": 870, "symmetry": "Au (∥ c)", "relative_intensity": 39, "raman_active": false, "kinetic_energy": "O 81%, Se 19%", "motion": "stretches Se–O antisymmetrically"}, {"frequency_cm-1": 872, "symmetry": "Eg", "relative_intensity": null, "raman_active": true, "kinetic_energy": "O 82%, Se 17%", "motion": "stretches Se–O antisymmetrically"}, {"frequency_cm-1": 874, "symmetry": "Eu (⊥ c)", "relative_intensity": 100, "raman_active": false, "kinetic_energy": "O 86%", "motion": "stretches Se–O"}, {"frequency_cm-1": 876, "symmetry": "Ag", "relative_intensity": null, "raman_active": true, "kinetic_energy": "O 83%, Se 17%", "motion": "stretches Se–O antisymmetrically"}, {"frequency_cm-1": 876, "symmetry": "Au (∥ c)", "relative_intensity": 21, "raman_active": false, "kinetic_energy": "O 92%", "motion": "stretches Se–O"}, {"frequency_cm-1": 881, "symmetry": "Eg", "relative_intensity": null, "raman_active": true, "kinetic_energy": "O 81%, Se 18%", "motion": "stretches Se–O antisymmetrically"}, {"frequency_cm-1": 887, "symmetry": "Ag", "relative_intensity": null, "raman_active": true, "kinetic_energy": "O 78%, Se 22%", "motion": "stretches Se–O antisymmetrically"}, {"frequency_cm-1": 889, "symmetry": "Eu (⊥ c)", "relative_intensity": 20, "raman_active": false, "kinetic_energy": "O 80%, Se 19%", "motion": "stretches Se–O antisymmetrically"}, {"frequency_cm-1": 904, "symmetry": "Ag", "relative_intensity": null, "raman_active": true, "kinetic_energy": "O 78%, Se 22%", "motion": "stretches Se–O antisymmetrically"}, {"frequency_cm-1": 908, "symmetry": "Eg", "relative_intensity": null, "raman_active": true, "kinetic_energy": "O 79%, Se 21%", "motion": "stretches Se–O antisymmetrically"}, {"frequency_cm-1": 916, "symmetry": "Au (∥ c)", "relative_intensity": 0, "raman_active": false, "kinetic_energy": "O 78%, Se 22%", "motion": "stretches Se–O antisymmetrically"}, {"frequency_cm-1": 917, "symmetry": "Eu (⊥ c)", "relative_intensity": 3, "raman_active": false, "kinetic_energy": "O 78%, Se 22%", "motion": "stretches Se–O antisymmetrically"}]}, "structure": {"cell": {"a": 13.954, "c": 9.306}, "sites": [["Li", "18f", 0.0163, 0.2081, 0.0856], ["Li", "18f", 0.0196, 0.212, 0.4154], ["Se", "18f", 0.0147, 0.2126, 0.7503], ["O", "18f", 0.0039, 0.3244, 0.7486], ["O", "18f", 0.0786, 0.2086, 0.8967], ["O", "18f", 0.0812, 0.2094, 0.606], ["O", "18f", 0.1042, 0.215, 0.2501]], "relaxed_in": "r²SCAN", "starting_structure": "a measured one from the Crystallography Open Database"}, "ground_state": {"method": "r²SCAN", "program": "dft", "energy_above_hull_meV_per_atom": 0, "magnetic_order": "none"}, "notes_on_the_results": {"notes": ["The Born charges, as means over directions and each element's atoms, are 1.10 for Li, 3.24 for Se and −1.36 for O. A line's dipole needn't follow from the mean Born charges, since their principal values run from −2.10 to −0.90 for O."]}, "run_times": {"this_property": ["r²SCAN DFPT Γ-point phonons, permittivity and Born charges with their ground state (42 atoms, 3×3×3 k-mesh, further k-points of its own for the field's response): 75 s on 16 vCPUs (AMD EPYC)."]}}